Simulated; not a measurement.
{"series": "AlH(CH3)2* → Al(CH3)2* + H* on Al₃Ti(110)", "what_changes": "the layer that covers the face", "about": "These values are gathered from the members' own records, and the series may have further members that aren't given here. A pair of members is compared in the methods that have both. The methods disagree on it if two put it in opposite orders, each by more than any stated margin, and it's otherwise too close to tell if one is within that margin. Signs are counted likewise. A percentage is null where the mean size is within the margin. Agreement between methods doesn't show that they're right.", "quantities": [{"quantity": "the top above the free molecule, in eV", "methods_and_checks": ["Plane-wave PAW DFT. rev-vdW-DF2 made the structures and vibrations, from starts that learned potentials proposed, and r²SCAN+rVV10, optB88-vdW and RPBE are single points on those structures. optB88-vdW is close kin to rev-vdW-DF2, so their agreement shows little. RPBE has no dispersion, so it binds large fragments too weakly, to the slab and to each other. A star marks what is adsorbed. Energies are electronic, with no zero-point energy unless they say so. PET-MAD ran with D3 dispersion. A covered cell keeps its whole layer, and no barrier to getting through that is counted. Against 15 barriers of small molecules on Ru, Rh, Ir and NiAl, derived from measurements (three are those of functionals that match molecular beams, one of them RPBE), the mean absolute error was 0.41 eV (46% of the mean size) in rev-vdW-DF2, 0.50 (55%) in r²SCAN+rVV10, 0.35 (39%) in optB88-vdW and 0.16 (18%) in RPBE. On average rev-vdW-DF2 put the 7 from the gas 0.56 eV (77%) too low, the 5 splittings on the surface 0.29 eV (31%) too low and the 3 recombinations 0.28 eV (22%) too high. In rev-vdW-DF2, 29 differences between them of over 0.2 eV (0.87 on average) were 58% off, and 86% had the right sign. So rev-vdW-DF2 missed our pass mark (0.2 eV and 25%, with differences under 50% off and 85% right in sign). RPBE met it. Trends between faces are barely tested. No measured case had a halogen, a precursor or a large ligand, or was on Mo or a silicide. That check is of clean faces. Among spectators only two values were checked, water's binding among O on Ru and CO's barrier to burning among O on Rh (with 0.44 of a layer, against the measured 0.5), and the mean absolute error was 0.18 eV (20% of the mean size) in rev-vdW-DF2, 0.33 (37%) in r²SCAN+rVV10, 0.18 (21%) in optB88-vdW and 0.27 (30%) in RPBE. These are too few for a pass."], "members": [{"member": "none", "rev-vdW-DF2": -1.1, "r²SCAN+rVV10": -1.23, "optB88-vdW": -1.05, "RPBE": -0.42}, {"member": "CH3CH(CH3)O*, 5 in the cell, or 3.6 a nm²", "note": "Its own record lists doubts. ", "r²SCAN+rVV10": -0.11, "optB88-vdW": -0.03, "RPBE": 1.5}, {"member": "N(CH3)2*, 5 in the cell, or 3.6 a nm²", "note": "On the lowest proposed path DFT couldn't converge this step's saddle, so the barrier is only an estimate, which may be too high or too low. Its own record lists doubts. ", "rev-vdW-DF2": -1.14, "r²SCAN+rVV10": -1.3, "optB88-vdW": -1.18, "RPBE": 0.04}, {"member": "I*, 9 in the cell, or 6.4 a nm²", "note": "Its own record lists doubts. ", "r²SCAN+rVV10": -0.83, "optB88-vdW": -0.61, "RPBE": 0.55}, {"member": "Br*, 12 in the cell, or 8.6 a nm²", "note": "Its own record lists doubts. ", "rev-vdW-DF2": -0.55, "r²SCAN+rVV10": -0.53, "optB88-vdW": -0.61, "RPBE": 0.39}, {"member": "Cl*, 14 in the cell, or 10.0 a nm²", "note": "Its own record lists doubts. ", "rev-vdW-DF2": -0.96, "r²SCAN+rVV10": -0.84, "optB88-vdW": -1.2, "RPBE": -0.18}, {"member": "F*, 21 in the cell, or 15.0 a nm²", "note": "Its own record lists doubts. ", "rev-vdW-DF2": -0.76, "r²SCAN+rVV10": -0.83, "optB88-vdW": -0.95, "RPBE": 0.02}, {"member": "Al*, 24 in the cell, or 17.1 a nm²", "note": "Its own record lists doubts.", "rev-vdW-DF2": -0.74, "r²SCAN+rVV10": -0.86, "optB88-vdW": -0.72, "RPBE": -0.11}, {"member": "Ti*, 25 in the cell, or 17.9 a nm²", "note": "On the lowest proposed path DFT found no saddle, and its start relaxed straight to the products. Its own record lists doubts.", "rev-vdW-DF2": -3.94, "r²SCAN+rVV10": -4.35, "optB88-vdW": -3.82, "RPBE": -2.95}]}]}